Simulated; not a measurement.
{"formula": "YAgTe2", "space_group": "Amm2", "property": "Bader charges", "method": {"name": "r²SCAN+rVV10, with Bader's analysis of the density", "program": "our DFT code", "known_error": "In our tests on over 100 crystals, our DFT code's and VASP's mean charges of an element differed by 0.01 e in the median, and by about 0.3 e at most, in perchlorates, where our DFT code's match a calculation with all the electrons."}, "notes": ["Sites are numbered by element in the order of the structure's list, and are given only where an element's atoms differ by 0.05 e or more.", "A Bader charge is not an oxidation state: in a salt it's usually smaller, and in an alloy it also counts how the atoms share the space.", "Our own script averages the atoms' charges, and gives any maximum of the density on a bond between two like atoms of a non-metal or metalloid to those atoms.", "Electrons between the atoms, as in an electride, count as an atom's unless the density has a maximum there.", "The values leave out spin–orbit coupling."], "structure": {"cell": {"a": 4.174, "b": 4.015, "c": 13.348}, "sites": [["Ag", "2a", 0, 0, 0], ["Y", "2b", 0.5, 0, 0.2004], ["Te", "2a", 0, 0, 0.7858], ["Te", "2b", 0.5, 0, 0.5255]], "relaxed_in": "r²SCAN+rVV10", "starting_structure": "a calculated one from the Alexandria database"}, "values": {"mean_charges_e": {"Ag": 0.06, "Y": 1.8, "Te": -0.93}, "charges_of_unlike_sites_e": {"Te1": -1.14, "Te2": -0.71}, "mean_basin_volumes_Å3": {"Ag": 21.5, "Y": 16.6, "Te": 36.9}}, "ground_state": {"method": "r²SCAN+rVV10", "program": "our DFT code", "energy_above_hull_meV_per_atom": 72, "magnetic_order": "none"}, "notes_on_the_results": {"notes": ["The remaining notes are on the crystal's structure and ground state.", "Another structure of this formula, one from the Materials Project in space group P-42_1m, lies 70 meV per atom below the crystal."]}, "run_times": {"this_property": ["Our DFT code, r²SCAN+rVV10 single point with Bader charges (4 atoms, 1,944 k-points): 14 s on 16 vCPUs (AMD EPYC)."]}}